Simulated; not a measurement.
{"formula": "K2As", "space_group": "R-3m", "property": "relaxed structure and formation energy", "method": {"name": "r²SCAN+rVV10", "program": "dft"}, "notes": ["A learned potential took the relaxation's first steps, and DFT finished it. No distortion of lower symmetry was looked for, except any that an order of spins or orbitals brings, so the crystal may be unstable against one.", "The hull is built from a list of measured and predicted phases of these elements, in the same method. Most of those were relaxed by a learned potential and then loosely by DFT, which in a few left the potential's cell as it was.", "A label such as K1 counts that element's sites, in the structure's order.", "The formation energy is relative to bcc K and grey As.", "Our list of phases has no other structure of this formula, so none was compared."], "caution": "Some of these results are doubtful; see the notes after them.", "structure": {"cell": {"a": 5.578, "c": 21.969}, "sites": [["K", "6c", 0, 0, 0.1416], ["K", "6c", 0, 0, 0.2963], ["As", "6c", 0, 0, 0.4415]], "relaxed_in": "r²SCAN+rVV10", "before_relaxation": {"source": "a calculated one from the Alexandria database", "space_group": "R-3m", "cell": {"a": 5.701, "c": 22.33}, "sites": [["K", "6c", 0, 0, 0.1361], ["K", "6c", 0, 0, 0.2956], ["As", "6c", 0, 0, 0.4415]]}}, "values": {"formation_energy_eV_per_atom": -0.498, "energy_above_hull_meV_per_atom": 21, "cohesive_energy_eV_per_atom": 2.13, "band_gap_eV": 0.22, "gap_is_direct": false, "least_direct_gap_eV": 0.37, "density_g_per_cm3": 2.58, "volume_Å3_per_atom": 32.89, "magnetic_order": "none", "dimensions_of_bonding": 3, "is_polar": false, "nearest_neighbours_Å": {"As–As": 2.57, "K–As": 3.19}, "neighbours": {"K1": "6 As (3 at 3.30 and 3 at 3.71 Å) and 4 K at 3.40 Å", "K2": "4 As (1 at 3.19 and 3 at 3.58 Å) and 1 K at 3.40 Å [KAs₄ tetrahedron, uneven bonds, angles 102 to 116°]", "As": "1 As at 2.57 Å and 10 K at 3.19 to 3.71 Å"}, "lowest_mixture_of_other_formulas": [{"formula": "K3As", "space_group": "P6_3/mmc", "share_of_atoms": 0.571, "formation_energy_eV_per_atom": -0.468, "structure_is_from": "the Materials Project"}, {"formula": "K5As4", "space_group": "C2/m", "share_of_atoms": 0.429, "formation_energy_eV_per_atom": -0.586, "structure_is_from": "the Materials Project"}], "energy_above_that_mixture_meV_per_atom": 21}, "notes_on_the_results": {"notes": ["With a gap as narrow as this crystal's, r²SCAN+rVV10 can put the wrong valley lowest, as it does in Ge.", "The relaxed crystal is itself among the listed phases, one from Alexandria.", "No moments survive from a start with parallel spins.", "The band gap is indirect, from Γ to the zone-boundary point k = (0, 0, 1.5). The least direct gap lies at the zone-boundary point k = (0, 0, 1.5). Here k is in the reciprocal axes of the conventional cell.", "In r²SCAN+rVV10, a gap as narrow as this crystal's is often half the real one, or less."], "on_the_method": {"known_error": "On compounds with a large volume per atom in our tests, it missed measured formation enthalpies by 0.06 eV per atom and volumes by 1.7% on average. Its competing phases and elements may have used any of our builds. Put on one zero, their energies agreed within 0.13 meV per atom in nine of ten, but about one magnetic run in fifty ended in another state."}}, "run_times": {"relaxation_and_ground_state": ["The learned potential PET-MAD, first guess at the structure, which DFT may not use (6 atoms): 15 s on 4 vCPUs (AMD EPYC).", "r²SCAN+rVV10 single point, 4 runs (6 atoms): from 5 s (108 k-points, light settings) to 11 s (196 k-points) on 4 vCPUs (Intel Xeon), summing to 35 s.", "r²SCAN+rVV10 relaxation (6 atoms, 108 k-points, 6 steps): 16 s on 4 vCPUs (Intel Xeon).", "r²SCAN+rVV10 single point with band energies, 2 runs (6 atoms, 196 k-points): 7 s (bands at 18 k-points) and 14 s (bands at 90 k-points) on 4 vCPUs (Intel Xeon).", "Together these used 5.8 vCPU-minutes."]}}